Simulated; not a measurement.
{"formula": "TiNbO4", "space_group": "Cm", "property": "relaxed structure and formation energy", "method": {"name": "r²SCAN+U (U = 1.4 eV on Ti)", "program": "dft", "known_error": "On oxides and halides with a U in our tests, it missed measured formation enthalpies by 0.03 eV per atom and volumes by 1% on average. Its competing phases and elements may have used any of our builds. Put on one zero, their energies agreed within 0.13 meV per atom in nine of ten, but about one magnetic run in fifty ended in another state."}, "notes": ["A learned potential took the relaxation's first steps, and DFT finished it. No distortion of lower symmetry was looked for, except any that an order of spins or orbitals brings, so the crystal may be unstable against one.", "The hull is built from a list of measured and predicted phases of these elements, in the same method. Most of those were relaxed by a learned potential and then loosely by DFT, which in a few left the potential's cell as it was.", "The energies of the metals with a U, and of O₂, F₂ and Cl₂, each have a shift that is fitted to measured formation enthalpies.", "A label such as Ti1 counts that element's sites, in the structure's order.", "The formation energy is relative to Ti's fitted energy, bcc Nb and O₂'s fitted energy.", "The relaxed crystal is itself among the listed phases, one from the Materials Project.", "Its gap is called direct or indirect in the zone of the magnetic cell, which is twice as large as the crystal's primitive cell and folds its bands.", "In our tests on six oxides and oxyhalides of Ti or V with one d electron, the gap in r²SCAN with a U was 0.1 to 0.7 eV too narrow in three, but about 0.8 too wide in the three whose measured gaps are only 0.1 to 0.2 eV.", "r²SCAN+U can choose the wrong magnetic order, or give one to a crystal that really has none.", "A U can give moments to a compound with one d electron that really has none, as it does the metal SrVO₃, and VO₂, whose ions really pair."], "caution": "Some of these results are doubtful; see the notes after them.", "values": {"formation_energy_eV_per_atom": -3.084, "energy_above_hull_meV_per_atom": 24, "band_gap_eV": 0.15, "gap_is_direct": false, "least_direct_gap_eV": 0.25, "density_g_per_cm3": 5.05, "volume_Å3_per_atom": 11.23, "magnetic_order": "antiferromagnetic", "kind_of_order_is_decided_in_this_method": true, "net_moment_μB_per_formula_unit": 0.0, "dimensions_of_bonding": 3, "is_polar": true, "nearest_neighbours_Å": {"Ti–O": 1.87, "Nb–O": 1.9}, "neighbours": {"Ti1 and Ti2": "6 O at 1.87 to 2.19 Å [TiO₆ octahedron, uneven bonds, angles 76 to 97°]", "Ti3": "6 O at 2.02 to 2.09 Å [TiO₆ octahedron, angles 82 to 99°]", "Nb1 and Nb2": "6 O at 1.93 to 2.13 Å [NbO₆ octahedron, angles 78 to 96°]", "Nb3": "6 O at 1.90 to 2.08 Å [NbO₆ octahedron, angles 84 to 102°]", "O1": "3 Ti (1 at 1.90, 1 at 1.92 and 1 at 2.03 Å)", "O2": "2 Ti at 1.87 and 2.06 Å and 1 Nb at 2.03 Å", "O3, O4, O5 and O8": "2 Nb at 1.93 to 2.13 Å and 1 Ti at 2.02 to 2.19 Å", "O6 and O9": "1 Nb at 1.90 to 2.11 Å and 2 Ti at 1.93 to 2.12 Å", "O7": "1 Ti at 1.91 Å and 2 Nb at 1.98 and 2.08 Å"}, "shortest_distances_of_other_pairs_Å": {"Nb–Nb": 2.82, "Ti–Ti": 2.83, "Ti–Nb": 3.02}, "lowest_mixture_of_other_formulas": [{"formula": "Ti15NbO32", "space_group": "P-4m2", "share_of_atoms": 0.533, "formation_energy_eV_per_atom": -3.277, "structure_is_from": "the Materials Project"}, {"formula": "NbO2", "space_group": "I4_1/a", "share_of_atoms": 0.467, "formation_energy_eV_per_atom": -2.891, "structure_is_from": "the Materials Project"}], "energy_above_that_mixture_meV_per_atom": 13}, "structure": {"cell": {"a": 9.013, "b": 6.693, "c": 7.34, "beta": 114.04}, "sites": [["Ti", "2a", 0, 0, 0], ["Ti", "2a", 0.0253, 0, 0.5323], ["Ti", "2a", 0.3361, 0, 0.8514], ["Nb", "2a", 0.3507, 0, 0.3555], ["Nb", "2a", 0.6659, 0, 0.6626], ["Nb", "2a", 0.68, 0, 0.1699], ["O", "2a", 0.1009, 0, 0.8149], ["O", "2a", 0.2364, 0, 0.544], ["O", "2a", 0.4452, 0, 0.1577], ["O", "2a", 0.5768, 0, 0.8822], ["O", "2a", 0.7672, 0, 0.4767], ["O", "2a", 0.9038, 0, 0.2194], ["O", "4b", -0.0061, 0.2832, 0.5157], ["O", "4b", 0.1651, 0.1996, 0.1744], ["O", "4b", 0.3421, 0.3012, 0.8527]], "relaxed_in": "r²SCAN+U (U = 1.4 eV on Ti)", "before_relaxation": {"source": "a calculated one from the Alexandria database", "space_group": "Cm", "cell": {"a": 9.046, "b": 6.799, "c": 7.396, "beta": 114.26}, "sites": [["Ti", "2a", 0, 0, 0], ["Ti", "2a", 0.0104, 0, 0.5144], ["Ti", "2a", 0.3299, 0, 0.8465], ["Nb", "2a", 0.3395, 0, 0.3472], ["Nb", "2a", 0.6725, 0, 0.6734], ["Nb", "2a", 0.6772, 0, 0.167], ["O", "2a", 0.1045, 0, 0.8065], ["O", "2a", 0.2386, 0, 0.55], ["O", "2a", 0.4384, 0, 0.1408], ["O", "2a", 0.5636, 0, 0.869], ["O", "2a", 0.7711, 0, 0.471], ["O", "2a", 0.9081, 0, 0.2117], ["O", "4b", 0.0031, 0.2913, 0.5029], ["O", "4b", 0.1666, 0.1983, 0.1721], ["O", "4b", 0.341, 0.2989, 0.8474]]}}, "notes_on_the_results": {"notes": ["Through its 6 O, Ti1 shares edges with 2 Nb, and corners with 5 Ti (Ti–O–Ti 130 to 135°) and 3 Nb. Through its 6 O, Ti2 shares edges with 1 Ti and 1 Nb, and corners with 2 Ti (Ti–O–Ti 130 to 135°) and 6 Nb. Through its 6 O, Ti3 shares edges with 1 Ti and 1 Nb, and corners with 3 Ti (Ti–O–Ti 133 to 135°) and 5 Nb. Through its 6 O, Nb1 shares edges with 1 Ti and 1 Nb, and corners with 5 Ti and 3 Nb (Nb–O–Nb 127 to 135°). Through its 6 O, Nb2 shares edges with 1 Ti and 1 Nb, and corners with 6 Ti and 2 Nb (Nb–O–Nb 133 to 134°). Through its 6 O, Nb3 shares edges with 2 Ti, and corners with 3 Ti and 5 Nb (Nb–O–Nb 127 to 135°).", "The crystal lies 24 meV per atom above another structure of this formula, one from Alexandria in space group C2/m. That structure has a formation energy of −3.109 eV per atom and 13.1 Å³ per atom, and is listed with 12 atoms in its primitive cell. On its own mesh of k-points, that structure's gap is 0.8 eV in r²SCAN+U (a full calculation may find another magnetic order, and a gap that differs by about 1 eV).", "Occupations of the d shells' natural orbitals, out of 1 for each spin, with U = 1.4 eV on Ti: Ti1, majority 0.29 × 2, 0.16 × 2, 0.15 and minority 0.29, 0.28, 0.16 × 2, 0.15; Ti2, majority 0.30, 0.27, 0.22 × 2, 0.15 and minority 0.29, 0.26, 0.21, 0.14, 0.13; Ti3, majority 0.84, 0.26, 0.21, 0.12, 0.11 and minority 0.23, 0.21, 0.10 × 2, 0.07.", "The electrons with a U may settle in several states, and this is the lowest that a search found in this cell."]}, "run_times": {"relaxation_and_ground_state": ["The learned potential PET-MAD, first guess at the structure, which DFT may not use (18 atoms): 14 s on 4 vCPUs (Intel Xeon).", "r²SCAN+U single point, 3 runs (18 atoms): from 20 s to 26 s (both of those: 48 k-points, spin-polarised) on 4 vCPUs (AMD EPYC), summing to 66 s.", "r²SCAN+U single point, 16 runs: from 13 s (36 atoms, 12 k-points, spin-polarised, light settings) to 96 s (36 atoms, 96 k-points, spin-polarised) on 16 vCPUs, summing to 9.5 min.", "r²SCAN+U search for the lowest filling of the orbitals (18 atoms, 16 k-points, spin-polarised, light settings): 38 s on 4 vCPUs (AMD EPYC).", "r²SCAN+U search for the lowest filling of the orbitals (36 atoms, 12 k-points, spin-polarised, light settings): 27 s on 16 vCPUs (AMD EPYC).", "r²SCAN+U relaxation, 3 runs (18 atoms): from 33 s (100 k-points, 13 steps) to 79 s (243 k-points, spin-polarised, 10 steps) on 16 vCPUs (AMD EPYC), summing to 2.9 min.", "r²SCAN+U single point with band energies, 3 runs (36 atoms, 96 k-points, spin-polarised): from 98 s (bands at 15 k-points) to 3.8 min (bands at 186 k-points) on 16 vCPUs (AMD EPYC), summing to 7.4 min.", "Together these used 5.5 vCPU-hours."]}}